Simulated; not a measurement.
{"formula": "CrFe7Al4", "space_group": "P-3m1", "property": "magnetocrystalline anisotropy and orbital moments", "method": {"name": "r²SCAN with spin–orbit coupling, in the projected form, by second variation, summed by tetrahedra", "program": "dft", "known_error": "On 20 ferromagnetic metals in our tests, given their measured structures and orders, it had the measured easy direction for 16 and the anisotropy constant within a factor of two for 10, but another order can reverse its sign. r²SCAN has no unique form for spins that can tilt. On 60 random magnets with small cells, in the DFT code but with smearing, older PAW data and coarser k-meshes, the spin–orbit part in its multicollinear form, which we trust less, differed from the projected form's by a median of 21%, and had the other sign for 6. In the projected form, second variation came within 10% of self-consistent runs for 56 of the 58 of those that had both."}, "notes": ["These values belong to the calculated collinear order, which may well not be the real one, and another order would have others.", "The anisotropy is for 0 K, and includes the dipolar energy. We haven't tested the orbital moments against measurements.", "The remaining notes are on the crystal's structure and ground state.", "r²SCAN puts the magnetic metals Cr, Fe and Co too low in energy beside many of their compounds, so one that has been made can seem unstable, most of all where that element is among its competing phases.", "r²SCAN can give a metal moments that are too large, or that the real one lacks, and can choose the wrong order."], "caution": "The crystal's structure or ground state is in some doubt; see the notes after the results.", "structure": {"cell": {"a": 4.103, "c": 10.109}, "sites": [["Cr", "1a", 0, 0, 0], ["Fe", "1b", 0, 0, 0.5], ["Fe", "2c", 0, 0, 0.2573], ["Fe", "2d", "1/3", "2/3", 0.0832], ["Fe", "2d", "1/3", "2/3", 0.3213], ["Al", "2d", "1/3", "2/3", 0.5794], ["Al", "2d", "1/3", "2/3", 0.8399]], "relaxed_in": "r²SCAN", "starting_structure": "a calculated one from the Alexandria database"}, "values": {"anisotropy_constant_MJ_per_m3": -0.36, "anisotropy_energy_meV_per_magnetic_atom": -0.041, "easy_plane_at_right_angles_to": "c", "direction_is_clear_of_the_k_point_error": true, "orbital_moments_μB": {"spins along c": {"Cr": -0.013, "Fe1": 0.078, "Fe2": 0.051, "Fe3": 0.048, "Fe4": 0.053, "Al1": -0.003, "Al2": -0.003}, "spins along a": {"Cr": -0.013, "Fe1": 0.065, "Fe2": 0.047, "Fe3": 0.05, "Fe4": 0.054, "Al1": -0.001, "Al2": -0.001}}}, "ground_state": {"method": "r²SCAN", "program": "dft", "energy_above_hull_meV_per_atom": 87, "magnetic_order": "antiferromagnetic", "kind_of_order_is_decided_in_this_method": false}, "notes_on_the_results": {"notes": ["In the calculated order, spins are parallel out to 2.46 Å, and opposed in half of the Cr–Fe3 pairs at 2.51 Å and in half of the Cr–Fe2 pairs at 2.60 Å. An element's sites are numbered as they come in the structure. The real crystal's pattern can be another.", "Spin–orbit coupling is added to the collinear state by second variation. In r²SCAN the spin moments within atomic spheres are Cr ±1.11; Fe1 ±2.35; Fe2 ±2.61 and ±2.58; Fe3 ±2.33 and ±2.30; Fe4 ±2.54; Al1 ±0.10; Al2 ±0.06 and ±0.02 μB. The magnetic atoms are taken to be those of Cr, Fe1, Fe2, Fe3 and Fe4.", "The spins lie in the plane at right angles to c. Along c they cost 0.041 meV per magnetic atom more, so K = −0.361 MJ/m³, to within about 0.026 from the k-points and how they are summed.", "In meV per magnetic atom, the energy along a less that along c is made of +0.009 from spin–orbit coupling in second variation with smearing, +0.006 from removing the smearing and −0.057 from the dipolar fields between the atoms (without a sample's shape). Half the change in each element's spin–orbit energy is Cr +0.010, Fe −0.001, Al +0.001. That splits what two elements cause together equally between them, and would add up to the first part if second order were exact. The shares leave out what removing the smearing adds, so they are at best a rough guide to which element causes the anisotropy.", "Orbital moments are means over a site's atoms, projected on orthogonalised (Löwdin) atomic orbitals, in second variation, and positive where parallel to the atom's spin.", "The dipolar part is summed over the spin density of the run without spin–orbit coupling. It leaves out each atom's field on itself, taking an atom to be all the points that lie nearest to it.", "In its projected form, r²SCAN sees the spin density only along the direction that is being tested, so a tilt of the spins away from that direction has no exchange field.", "By the DFT code's own check, the state without spin–orbit coupling may be unstable. No lower one was sought, and it could have another anisotropy.", "The finest k-mesh has 1,296 points. The directions' energies are summed on it by tetrahedra, which have no smearing but converge more slowly with the k-mesh. The density, the spin and orbital moments and the elements' shares have a Gaussian smearing of 0.1 eV. The PAW data and the cutoff, of 561 eV, are the defaults of the DFT code.", "The remaining notes are on the crystal's structure and ground state.", "The magnetic order is undecided, since the lowest states are too close to rank with confidence.", "In its magnetic order, a distortion shifts atoms by up to 0.06 Å, which is averaged out in the structure that is given."]}, "run_times": {"this_property": ["r²SCAN single point (24 atoms, 162 k-points, spin-polarised): 26 s on 8 vCPUs (Intel Xeon).", "NumPy and SciPy, dipolar sum over the spin density: 7 s on 8 vCPUs (Intel Xeon).", "r²SCAN single point with force-theorem magnetic anisotropy, continued from the converged state, 2 runs (24 atoms, 162 k-points, spin-polarised): 2.7 min and 8.3 min (1,296-point k-mesh for the non-self-consistent bands) on 8 vCPUs (Intel Xeon).", "Together these used 92 vCPU-minutes."]}}